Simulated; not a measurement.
{"formula": "C9H8MnO8", "space_group": "P-1", "property": "magnetocrystalline anisotropy and orbital moments", "method": {"name": "r²SCAN with spin–orbit coupling, in the projected form, by second variation", "program": "dft", "known_error": "On insulators with first-row d³ or high-spin d⁵ ions in our tests, it missed the measured anisotropy by up to 0.35 meV per magnetic atom. On eight of those in the DFT code, second variation missed by up to 0.13 meV, which was half of that crystal's measured value, and gave the wrong sign for one with a tiny anisotropy. r²SCAN has no unique form for spins that can tilt. On 60 random magnets with small cells, in the DFT code but with older PAW data and coarser k-meshes, the spin–orbit part in its multicollinear form, which we trust less, differed from the projected form's by a median of 21%, and had the other sign for 6. In the projected form, second variation came within 10% of self-consistent runs for 56 of the 58 of those that had both."}, "notes": ["The anisotropy is for 0 K, and includes the dipolar energy.", "The remaining notes are on the crystal's structure and ground state.", "Without a U, the gap in r²SCAN+rVV10 of a compound with moments on an open d shell can be several times too narrow.", "r²SCAN+rVV10 can choose the wrong magnetic order, or give one to a crystal that really has none."], "structure": {"cell": {"a": 6.254, "b": 7.275, "c": 10.69, "alpha": 91.67, "beta": 99.17, "gamma": 100.49}, "sites": [["Mn", "2i", 0.2344, 0.377, 0.4189], ["H", "2i", 0.1861, 0.5522, 0.9008], ["H", "2i", 0.2577, 0.8928, 0.9556], ["H", "2i", 0.2553, 0.9584, 0.3203], ["H", "2i", 0.3288, 0.7382, 0.2031], ["H", "2i", 0.3488, 0.1201, 0.1419], ["H", "2i", 0.3366, 0.7137, 0.5768], ["H", "2i", 0.3995, 0.7508, 0.442], ["H", "2i", 0.5103, 0.969, 0.3186], ["C", "2i", 0.106, 0.3569, 0.6796], ["C", "2i", 0.1185, 0.9488, 0.7149], ["C", "2i", 0.1585, 0.2837, 0.8079], ["C", "2i", 0.1774, 0.0964, 0.8227], ["C", "2i", 0.2018, 0.408, 0.9139], ["C", "2i", 0.2442, 0.0379, 0.9435], ["C", "2i", 0.2706, 0.3498, 0.0342], ["C", "2i", 0.2928, 0.1638, 0.0484], ["C", "2i", 0.3242, 0.4831, 0.1464], ["O", "2i", 0.0193, 0.5, 0.6722], ["O", "2i", 0.0857, 0.1083, 0.3252], ["O", "2i", 0.1583, 0.2714, 0.5881], ["O", "2i", 0.2704, 0.8821, 0.679], ["O", "2i", 0.2987, 0.6537, 0.122], ["O", "2i", 0.3688, 0.8791, 0.3199], ["O", "2i", 0.3896, 0.4369, 0.2542], ["O", "2i", 0.4105, 0.6634, 0.5122]], "relaxed_in": "r²SCAN+rVV10", "starting_structure": "a measured one from the Crystallography Open Database"}, "values": {"anisotropy_constant_MJ_per_m3": 0.0096, "anisotropy_energy_meV_per_magnetic_atom": 0.014, "easy_axis": "[0.22 1 −0.22]", "hard_axis": "[1 0 0.08]", "direction_is_clear_of_the_known_error": false}, "ground_state": {"method": "r²SCAN+rVV10", "program": "dft", "energy_above_hull_meV_per_atom": 119, "magnetic_order": "antiferromagnetic"}, "notes_on_the_results": {"notes": ["In the calculated order, spins are opposed in all of the Mn–Mn pairs at 3.61 Å and in all at 4.26 Å. The real crystal's pattern can be another.", "Spin–orbit coupling is added to the collinear state by second variation. In r²SCAN the spin moments within atomic spheres are Mn ±4.15 μB. Without spin–orbit coupling, and on a rough k-mesh, the gap is about 2.0 eV.", "The easiest direction comes out as [0.22 1 −0.22]. Spins along [0.16 0.58 1] cost 0.0141 meV per magnetic atom more, and along [1 0 0.08], the hardest, 0.0218. The barrier between the first two is K = 0.0096 MJ/m³. K is less than semilocal functionals usually miss by in an insulator, so which direction is easier isn't settled.", "In meV per magnetic atom, the energy along [0.16 0.58 1] less that along [0.22 1 −0.22] is made of +0.0025 from spin–orbit coupling in second variation and +0.0117 from the dipolar fields between the atoms (without a sample's shape). Half the change in each element's spin–orbit energy is Mn +0.0011, H +0.0000, C +0.0003, O +0.0012. That splits what two elements cause together equally between them, and would add up to the first part if second order were exact.", "Orbital moments projected on orthogonalised (Löwdin) atomic orbitals are all under 0.002 μB.", "The dipolar part is summed over the spin density of the run without spin–orbit coupling. It leaves out each atom's field on itself, taking an atom to be all the points that lie nearest to it. With touching spheres as the atoms, it would be +0.0111 meV per magnetic atom, in place of +0.0117.", "In its projected form, r²SCAN sees the spin density only along the direction that is being tested, so a tilt of the spins away from that direction has no exchange field.", "The finest k-mesh has 192 points, with a smearing of 0.05 eV. The directions are compared by their free energies at that smearing. The PAW data and the cutoff, of 594 eV, are the defaults of the DFT code."]}, "run_times": {"this_property": ["r²SCAN single point (52 atoms, 24 k-points, spin-polarised): 48 s on 8 vCPUs (Intel Xeon).", "NumPy and SciPy, dipolar sum over the spin density: 68 s on 8 vCPUs (Intel Xeon).", "r²SCAN single point with force-theorem magnetic anisotropy, continued from the converged state, 2 runs (52 atoms, 24 k-points, spin-polarised): 3.3 min and 9.5 min (192-point k-mesh for the non-self-consistent bands) on 8 vCPUs (Intel Xeon).", "Together these used 2.0 vCPU-hours."]}}